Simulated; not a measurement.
{"formula": "InTaO4", "space_group": "P2/c", "property": "a U for most anions' p and metals' d shells, and the gap", "method": {"name": "ACBN0, starting from the crystal as relaxed in r²SCAN", "program": "Octopus 16.4; Quantum ESPRESSO 7.5", "run_in": "PBEsol+U by ACBN0", "as_run": ["Octopus calculated a U, less its J, for each shell below, from its own orbitals and occupations by ACBN0, self-consistently in PBEsol, without spin or spin–orbit coupling and with no atom moved."], "by_quantity": ["band gap: PBEsol with ACBN0's U's"], "in_general": "ACBN0 gives most anions' p shells and most metals' filled or filling d shells a U, from their Hartree–Fock energy, self-consistently in PBEsol without spin–orbit coupling. Its orbitals aren't orthogonalised, which can change gaps by 1 eV. A magnet starts from its ground state's order, and its orbitals' states aren't searched. On 67 crystals, four magnetic, our tests missed measured gaps by 0.5 eV on average, and by up to 2.4. Octopus calculates the U's and the bands, and Quantum ESPRESSO checks the gap with the same U's. Our own scripts read the gaps from them."}, "notes": ["Octopus calculated a U, less its J, for each shell below, from its own orbitals and occupations by ACBN0, self-consistently in PBEsol, without spin or spin–orbit coupling and with no atom moved.", "The band edges were sought on the k-mesh, and at the ground state's own edges and nearest valleys."], "structure": {"cell": {"a": 4.843, "b": 5.799, "c": 5.168, "beta": 91.31}, "sites": [["In", "2e", 0, 0.1772, 0.25], ["Ta", "2f", 0.5, 0.6733, 0.25], ["O", "4g", 0.2404, 0.1202, 0.5994], ["O", "4g", 0.2856, 0.3969, 0.0633]], "relaxed_in": "r²SCAN", "starting_structure": "a measured one from the Crystallography Open Database"}, "values": {"band_gap_by_ACBN0_in_eV": 5.56, "mean_U_of_the_most_electronegative_anion's_p_shell_by_ACBN0_in_eV": 8.4}, "notes_on_the_results": {"notes": ["Hubbard U: In 4d 6.44, Ta 5d 0.30, O1 2p 8.33 and O2 2p 8.46 eV. No other shell gets one. A state counts towards a U by its share on that shell, so the U is smaller, often by half, where the shell's band mixes with another.", "Band gap: those U's give 5.56 eV (Quantum ESPRESSO, which checks it, gives 5.58 eV). It is indirect, and the least direct one is 5.75 eV. In plain PBEsol, on the same structure, the gap is 3.64 eV."]}, "run_times": {"this_calculation": ["Octopus, PBEsol ACBN0 self-consistent DFT+U ground state with a second run without U (12 atoms, 4×4×4 k-mesh, 30×30×34 real-space grid): 14 min on 16 vCPUs (AMD EPYC)."]}}